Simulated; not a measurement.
{"formula": "Na2AgNpS4", "space_group": "P2/m", "property": "band gap", "method": {"name": "HSE06, without phonons or spin–orbit coupling", "program": "dft", "known_error": "We have no test on such magnets, and in our tests on four magnetic dioxides of actinides HSE06 missed the measured gap by 0.3 eV on average."}, "notes": ["Whether the gap is direct is judged in the zone of the magnetic cell, which is twice as large as the crystal's primitive cell and folds its bands.", "HSE06 with spin–orbit coupling isn't set up here for magnets.", "Spin–orbit coupling, which is left out, splits a partly filled f shell, and may change this gap markedly.", "The remaining notes are on the crystal's structure and ground state.", "A partly filled 5f shell has several states in r²SCAN, and a calculation can end in one that is up to 0.1 eV per atom above the lowest, with another gap and another ranking of the magnetic orders.", "The ground state's moments on neptunium are the spins alone, without the orbital moments that spin–orbit coupling brings. The real moments on neptunium, and their order, may be quite different, or they may vanish.", "r²SCAN puts the filled 5f levels of neptunium too high and the empty ones too low, which can close a gap.", "r²SCAN can give a metal moments that are too large, or that the real one lacks, and can choose the wrong order."], "caution": "The crystal's structure or ground state is in some doubt; see the notes after the results.", "values": {"band_gap_eV": 0.07, "gap_type": "indirect", "least_direct_gap_eV": 0.28, "band_gap_with_spin_orbit_eV": null}, "structure": {"cell": {"a": 6.443, "b": 4.013, "c": 7.041, "beta": 107.75}, "sites": [["Na", "1a", 0, 0, 0], ["Na", "1e", 0.5, 0.5, 0], ["Ag", "1f", 0, 0.5, 0.5], ["Np", "1g", 0.5, 0, 0.5], ["S", "2m", 0.253, 0, 0.7318], ["S", "2n", 0.2554, 0.5, 0.276]], "relaxed_in": "r²SCAN", "starting_structure": "a calculated one from the Alexandria database"}, "ground_state": {"method": "r²SCAN", "program": "dft", "energy_above_hull_meV_per_atom": 77, "band_gap_eV": 0.0, "band_gap_with_spin_orbit_eV": 0.0, "magnetic_order": "antiferromagnetic", "kind_of_order_is_decided_in_this_method": false}, "notes_on_the_results": {"notes": ["The remaining notes are on the crystal's structure and ground state.", "The magnetic order is undecided, since the lowest states are too close to rank with confidence.", "The ground state's bands, in r²SCAN, touch or overlap only slightly, and that functional can close a real gap."]}, "run_times": {"this_property": ["HSE06 single point with band energies, 3 runs (16 atoms, 70 k-points, spin-polarised): from 17 min (bands at 11 k-points) to 33 min (bands at 7 k-points) on 32 vCPUs (Intel Xeon), summing to 72 min.", "PBEsol+U single point, 2 runs (16 atoms, 8 k-points, spin-polarised): 16 to 41 s each on 4 vCPUs (Intel Xeon).", "PBEsol+U search for the lowest filling of the orbitals (16 atoms, 8 k-points, spin-polarised, light settings): 98 s on 4 vCPUs (Intel Xeon).", "Together these used 39 vCPU-hours."]}}